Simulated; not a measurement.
{"formula": "ReTe2Cl4", "space_group": "I-4", "property": "electric field gradients and quadrupole couplings", "method": {"name": "r²SCAN+rVV10", "program": "dft", "known_error": "In our tests on 74 crystals, 83 quadrupole couplings of various elements lay typically 10% from the measured ones, and within 25% four times in five, though small ones can be far off."}, "notes": ["The gradients are for atoms at rest. Vzz is the tensor's principal value of largest size. A coupling is the size of eQVzz/h, for the isotope's tabulated quadrupole moment Q (Stone, IAEA, INDC(NDS)-0833, 2021). A site's number counts its element's sites in the structure's order. The gradients are calculated with harder PAW data than usual, which can change the gradients at elements other than Re by about a tenth.", "Spin–orbit coupling is left out, which can move the gradients at and beside Re and Te. In our tests it moved some heavy elements' by next to nothing, and Bi's in Bi₂Se₃ by over half.", "The remaining notes are on the crystal's structure and ground state.", "In a crystal of molecules, the gap in r²SCAN+rVV10 was typically 35 to 45% narrower than by G₀W₀ in our tests.", "With spin–orbit coupling a gap in r²SCAN+rVV10 is usually too narrow, so it needn't be nearer the real one than the gap without."], "caution": "Some of these results are doubtful; see the notes after them.", "structure": {"cell": {"a": 10.806, "c": 13.603}, "sites": [["Re", "8g", 0.0434, 0.1204, 0.0753], ["Te", "8g", 0.0692, 0.1897, 0.8932], ["Te", "8g", 0.2257, 0.2787, 0.133], ["Cl", "8g", 0.0215, 0.6588, 0.0966], ["Cl", "8g", 0.0681, 0.1428, 0.2577], ["Cl", "8g", 0.0913, 0.3435, 0.6607], ["Cl", "8g", 0.1237, 0.8046, 0.5093]], "relaxed_in": "r²SCAN+rVV10", "starting_structure": "a calculated one from the Materials Project"}, "values": {"sites": {"Re": {"Vzz_1e21_V_per_m2": -8.54, "asymmetry": 0.19, "Vzz_axis": "at right angles to c", "isotope": "187Re", "quadrupole_coupling_size_MHz": 401, "highest_NQR_line_MHz": 119}, "Te1": {"Vzz_1e21_V_per_m2": -16.1, "asymmetry": 0.47}, "Te2": {"Vzz_1e21_V_per_m2": -98.8, "asymmetry": 0.13}, "Cl1": {"Vzz_1e21_V_per_m2": 16.6, "asymmetry": 0.85, "isotope": "35Cl", "quadrupole_coupling_size_MHz": 32.8, "highest_NQR_line_MHz": 18.3}, "Cl2": {"Vzz_1e21_V_per_m2": 16.7, "asymmetry": 0.71, "isotope": "35Cl", "quadrupole_coupling_size_MHz": 33.0, "highest_NQR_line_MHz": 17.9}, "Cl3": {"Vzz_1e21_V_per_m2": 24.4, "asymmetry": 0.06, "isotope": "35Cl", "quadrupole_coupling_size_MHz": 48.1, "highest_NQR_line_MHz": 24.1}, "Cl4": {"Vzz_1e21_V_per_m2": 25.9, "asymmetry": 0.09, "isotope": "35Cl", "quadrupole_coupling_size_MHz": 51.1, "highest_NQR_line_MHz": 25.6}}}, "ground_state": {"method": "r²SCAN+rVV10", "program": "dft", "energy_above_hull_meV_per_atom": 5, "magnetic_order": "none"}, "notes_on_the_results": {"notes": ["By Löwdin's projections, Re's d orbitals hold 5.98 electrons, and dxy + dx²−y² − (dxz + dyz)/2 − dz² is −0.07, with z along the axis of Vzz. These counts move charge from anions to cations, so they compare only between sites with like neighbours, and to about 0.03 electron. A positive imbalance makes Vzz more positive, but uneven p orbitals, which aren't counted, often outweigh it.", "Where the asymmetry is near 1, Vzz's sign and axis say little.", "The remaining notes are on the crystal's structure and ground state.", "The ground state's band edges weren't searched for again with spin–orbit coupling, so its gap with that may be too wide."]}, "run_times": {"this_property": ["r²SCAN+rVV10 single point with electric field gradients (28 atoms, 4×4×4 k-mesh, 800 eV cutoff): 3.0 min on 16 vCPUs (Intel Xeon).", "r²SCAN+rVV10 single point (28 atoms, 4×4×4 k-mesh): 83 s on 16 vCPUs (Intel Xeon).", "Together these used 70 vCPU-minutes."]}}